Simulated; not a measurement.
{"step": "SiFI2* → SiFI* + I*", "face": "NbSi₂(10-12)", "about": "Part of a network of reactions for the thermal atomic layer deposition of NbSi2 on itself. The slab was cut from the crystal at rev-vdW-DF2's lattice (a = 4.810, c = 6.607 Å), and is 7.6 Å thick, with its lowest 52% of atoms held and Si outermost. In rev-vdW-DF2 it had the lowest surface energy, by only 1 to 3%, of 24 endings of 6 low-index faces that aren't polar, each in its smallest cell, at chemical potentials midway between those of the film's equilibria with its two neighbouring solids. In rev-vdW-DF2's tests of this slab with Cl, CO and an adatom, a finer k-mesh than the energies' moved an energy of adsorption by up to 0.006 eV (0.5%), a wider cell (where the site was the same) by 0.01 eV (1.0%), and more held layers by 0.03 eV (2.5%), where the percentages are of those energies' mean size.", "method": "Plane-wave PAW DFT in our DFT code. rev-vdW-DF2 made the structures and vibrations, from starts that learned potentials proposed, and r²SCAN+rVV10, optB88-vdW and RPBE are single points on those structures. optB88-vdW is close kin to rev-vdW-DF2, so their agreement shows little, and RPBE has no dispersion, so it binds large fragments too weakly. A star marks what is adsorbed. Each fragment is alone in its cell on a clean face, where a film that grows is crowded and rough. Energies are electronic, with no zero-point energy unless they say so. The slab is Nb27Si60, with its lowest 45 atoms held, in a cell of 1.53 nm² by 25 Å, with a dipole correction. Its k-mesh is 2×2 shifted for structures and 3×3 shifted for energies, which are extrapolated from a Gaussian smearing of 0.2 eV. Each energy had a search for lower electronic states. rev-vdW-DF2's also tested for a magnet, and the other methods have spin only where it found one. Wavenumbers are with the slab held still, so by the reduced mass the stretch of a bond to one of its atoms is too low, by up to about half where that atom is much the lighter. Reactants and products are each at their lowest found, and apart, from runs that aren't among those timed here. Atoms count as bonded within 1.22 times the sum of their covalent radii plus 0.1 Å, and hollows of different stacking aren't told apart.", "search": "The learned potential PET-MAD began 18 scans and 40 guesses with the bonds half made, and refined the lowest, which it also tried at 24 other places. Another learned potential climbed from 32 copies of the lowest tops. DFT tried 2 of the lowest paths, and a lower one may exist. Moves between sites and conformers are taken to be faster than the step. One calculator jumped between all these structures, which is the likely cause of any warning on its trajectory's energy.", "known_errors": ["Against 15 barriers of small molecules on Ru, Rh, Ir and NiAl, derived from measurements (three are those of functionals that match molecular beams, one of them RPBE), the mean absolute error was 0.41 eV (46% of the mean size) in rev-vdW-DF2, 0.50 (55%) in r²SCAN+rVV10, 0.35 (39%) in optB88-vdW and 0.16 (18%) in RPBE. On average rev-vdW-DF2 put the 7 from the gas 0.56 eV (77%) too low, the 5 splittings on the surface 0.29 eV (31%) too low and the 3 recombinations 0.28 eV (22%) too high. In rev-vdW-DF2, 29 differences between them of over 0.2 eV (0.87 on average) were 58% off, and 86% had the right sign. So rev-vdW-DF2 missed our pass mark (0.2 eV and 25%, with differences under 50% off and 85% right in sign). RPBE met it. Trends between faces are barely tested. No measured case had a halogen, a precursor or a large ligand, or was on Mo or a silicide.", "A random 162 steps were searched again on PET-MAD alone, about three times as hard and from another seed. In rev-vdW-DF2 its top was over 0.1 eV lower (about 14% of a typical barrier) in 24, and that much higher in 11. Only 10 of the lower ones were converged saddles that lead to the products, and those were at most 0.5 eV lower.", "As a test of the program alone, VASP made r²SCAN+rVV10 single points on the same structures for 1099 steps of smaller fragments without spin. Its barriers differed from our DFT code's by a mean 0.004 eV (0.6% of their mean size), and by at most 0.03."], "outcome": "The top is a saddle that was converged on DFT's forces, with a negative curvature along its mode. DFT relaxations from its two sides gave the structures before and after it. Those could stop at 0.05 eV/Å, so either may be a shelf and no true minimum.", "top_above_the_reactants_eV": {"rev-vdW-DF2": 0.05, "r²SCAN+rVV10": 0.0, "optB88-vdW": 0.2, "RPBE": 0.31, "range": "0.31 eV, 221% of their mean size (0.20 eV without RPBE)"}, "reaction_energy_eV": {"rev-vdW-DF2": -0.45, "r²SCAN+rVV10": -0.56, "optB88-vdW": -0.37, "RPBE": -0.37, "range": "0.19 eV, 43% of their mean size (0.19 eV without RPBE)", "signs": "agree"}, "rates": {"about": "By transition-state theory, at kT/h over the highest in free energy of the top and the two sides, with no tunnelling, diffusion or count of equivalent paths. Where two fragments meet, a constant is per site, and is to be multiplied by both coverages. The adsorbate's atoms vibrate harmonically on a rigid slab, with imaginary modes and those under 50 cm⁻¹ raised to that, which understates the entropy of what is loosely bound.", "°C": [200, 300, 400], "forward": {"rev-vdW-DF2_zero_point_change_to_the_top_eV": -0.01, "rev-vdW-DF2_prefactor_over_the_top_at_300_°C_per_s": "1.4e+12", "log10_rate_constant_per_s": {"rev-vdW-DF2": [11.8, 11.9, 11.9], "r²SCAN+rVV10": [12.3, 12.3, 12.3], "optB88-vdW": [10.1, 10.5, 10.8], "RPBE": [9.0, 9.5, 9.9], "range": [3.3, 2.8, 2.4], "range_without_RPBE": [2.2, 1.8, 1.5]}}, "backward": {"rev-vdW-DF2_zero_point_change_to_the_top_eV": -0.01, "rev-vdW-DF2_prefactor_over_the_top_at_300_°C_per_s": "1.2e+12", "log10_rate_constant_per_s": {"rev-vdW-DF2": [6.9, 7.8, 8.4], "r²SCAN+rVV10": [6.2, 7.2, 8.0], "optB88-vdW": [6.1, 7.1, 7.9], "RPBE": [5.0, 6.2, 7.1], "range": [1.9, 1.6, 1.3], "range_without_RPBE": [0.8, 0.7, 0.5]}}}, "in_rev-vdW-DF2": {"apart": {"SiFI2*": "Si to 1 Nb; I to 1 Nb and 1 Si", "SiFI*": "Si to 1 Nb and 1 Si; I to 1 Nb", "I*": "I to 1 Nb and 1 Si"}, "along_the_path": {"before": {"eV_against_the_top_on_the_structures_mesh": 0.0, "parting_Si2–I3_Å": 3.05, "bonded": "Si to 1 Nb and 2 Si; I to 2 Nb and 1 Si (×2)"}, "top": {"eV_against_the_top_on_the_structures_mesh": 0.0, "parting_Si2–I3_Å": 3.12, "bonded": "Si to 1 Nb and 2 Si; I to 2 Nb and 1 Si (×2)"}, "after": {"eV_against_the_top_on_the_structures_mesh": -0.36, "parting_Si2–I3_Å": 3.95, "bonded": "Si to 1 Nb and 2 Si; I to 1 Nb and 1 Si; I to 2 Nb and 1 Si"}}, "at_the_top": {"bonds_to_the_slab_Å": {"Si2–Si(s)": [2.33, 2.4], "Si2–Nb(s)": [2.81], "I3–Nb(s)": [2.91, 3.27], "I3–Si(s)": [2.98], "I4–Si(s)": [2.8], "I4–Nb(s)": [2.97, 3.04]}, "own_bonds_Å": {"F1–Si2": 1.62, "Si2–I3": 3.12, "Si2–I4": 2.95}, "bader_charge_e": -0.76, "bader_charges_e": {"F1": -0.87, "Si2": 0.74, "I3": -0.32, "I4": -0.31}, "work_function_eV": {"clean": 4.98, "with_it": 4.73}, "d_band_centre_of_the_bonded_atoms_when_clean_eV": 0.62, "largest_move_of_a_slab_atom_Å": 0.22, "wavenumbers_cm-1": "17 54 66 70 78 94 101 136 153 203 278 806", "structure_Å": "F1 0.00 0.00 2.73; Si2 0.70 -0.17 1.28; I3 -0.45 -3.05 1.60; I4 3.31 1.16 1.61; Nb(s) -0.38 -1.20 -1.09; Si(s) 0.45 1.45 -0.37; Si(s) 2.06 -1.68 0.00; Nb(s) 1.03 -4.01 -0.72; Si(s) -1.26 -5.29 -0.18; Nb(s) 2.92 2.42 -1.13; Nb(s) 4.30 -0.43 -0.70; Si(s) 5.39 1.95 -0.09"}}, "doubts": ["Some of these results are doubtful; see the notes after them."], "notes_on_the_results": {"doubts": ["On a rigid slab the saddle has no imaginary mode, so its lowest one is left out of the rates."]}, "run_times": ["a search for a fragment's poses with the learned potential PET-MAD (91 atoms): 465 s on 16 vCPUs (AMD EPYC).", "a search for a step's saddles with the learned potential PET-MAD (91 atoms): 1,111 s on 16 vCPUs (Intel Xeon).", "rev-vdW-DF2 search for a saddle and its ends in our DFT code, with the learned potential PET-MAD choosing the steps (91 atoms): 595 s on 16 vCPUs (AMD EPYC).", "rev-vdW-DF2 relaxation of a slab in our DFT code (87 atoms): 33 s on 16 vCPUs (AMD EPYC).", "rev-vdW-DF2 single point on a slab in our DFT code, with a search for lower electronic states, 3 runs (87 to 91 atoms): 16 to 444 s each on 16 vCPUs (AMD EPYC, Intel Xeon).", "r²SCAN+rVV10 single point on a slab in our DFT code, with a search for lower electronic states, 2 runs (87 to 91 atoms): 89 to 170 s each on 16 vCPUs (AMD EPYC).", "optB88-vdW single point on a slab in our DFT code, with a search for lower electronic states, 2 runs (87 to 91 atoms): 48 to 60 s each on 16 vCPUs (AMD EPYC, Intel Xeon).", "RPBE single point on a slab in our DFT code, with a search for lower electronic states, 2 runs (87 to 91 atoms): 24 to 50 s each on 16 vCPUs (AMD EPYC, Intel Xeon).", "searches for saddles and their ends with a learned potential, and not DFT (91 atoms): 27 s on one shared H100.", "rev-vdW-DF2 force constants of an adsorbate by finite differences in our DFT code (91 atoms): 1,168 s on 16 vCPUs (Intel Xeon)."]}